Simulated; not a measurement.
{"material": "amorphous SiO₂/largely crystalline HfO₂ with an oxide layer of 50% Ce and 50% Cs, at 3.6×10¹⁴ cations/cm²", "family": "thinner and thicker dipole layers between amorphous silica and largely crystalline hafnia", "design": {"dopant": "Ce", "codopant": "Cs", "share": 50, "cations": 4}, "added_cations_1e14_per_cm2": {"Ce": 1.81, "Cs": 1.81}, "method": "Learned potentials made this structure. NEP89 quenched the two films, and PET-MAD relaxed them, and then, with every mass set to 25 u, melted the middle of the stack at 5000 K, held it at 3200 K for 4.5 ps, cooled it to 1400 K in 9 ps and then to 100 K, and relaxed it. r²SCAN at 500 eV (PAW, Γ point, dipole correction) then relaxed it for up to 12 steps, towards 0.12 eV/Å. Atoms tagged 0 stayed where the potentials put them, and those tagged 2 moved as one body. The undoped stacks' and crystalline oxides' values were calculated beforehand in the DFT code, with the same PAW files. A threshold shift is the vacuum step of a blank, which is the same stack with a layer of HfO₂, less this stack's. The blank's layer has as many cations as this one. What HSE06 adds to the blank is taken from a blank with eight. No cell was tested for whether bonds still join the silica to the hafnia.", "check_against_measurements": "At this dose the method failed its check. With La, Al and Y, mean shifts from the blank were 0.165 V off, where predicting no shift gives 0.166, though the three came out in the measured order. From the stack with no layer, which wasn't the check's zero, they were 0.05 V off. The measured values were interpolated or scaled from other doses, and the other elements and quantities are unchecked at this one. No measured shift was compared for Ce. No measured shift was compared for Cs.", "limits": "There is no silicon channel, gate metal or fixed charge, and the layer was put at the interface by hand. The potentials have no explicit long-range electrostatics. PET-MAD's energies favour large dipoles more than r²SCAN's do, so it probably exaggerates differences between layers. The slab's free faces can set its gap. The melt's height is fixed by an assumed volume for each oxide, which the added thickness mostly repeats.", "note": "This is one small glass. Its step scatters from glass to glass by 0.6 to 1.2 V, depending on the layer, so only the mean of many is a prediction. A state's shares are as the DFT code divides it among the atoms, and another division would give other shares.", "zero_of_the_shifts": "The blank only adds HfO₂ to HfO₂, which should shift nothing, yet its vacuum step lies 0.21 ± 0.05 V from that of the stack with no layer, for an unknown cause. So the zero of these shifts is unsure by about that much, and those from the blank were mostly more negative than the measured ones.", "threshold_shift_of_all_cells_V": {"mean": -0.886, "standard_error": 0.075, "cells": 119, "mean_from_the_stack_with_no_layer": -0.658}, "r2SCAN": {"vacuum_step_hafnia_less_silica_eV": -0.588, "slab_gap_eV": 1.561, "highest_filled_state_shares": {"O": 0.94, "Si": 0.0, "Hf": 0.05, "Ce": 0.0, "Cs": 0.01}, "lowest_empty_state_shares": {"O": 0.04, "Si": 0.0, "Hf": 0.0, "Ce": 0.95, "Cs": 0.0}, "threshold_shift_V": 0.297, "largest_force_left_eV_per_angstrom": 0.084, "dopants": {"Ce": {"effective_coordination_number": 4.28, "oxygen_bond_angstrom": 2.172, "share_of_its_oxygens_on_Si": 0.67, "share_of_its_oxygens_on_Hf": 0.56}, "Cs": {"effective_coordination_number": 6.3, "oxygen_bond_angstrom": 3.204, "share_of_its_oxygens_on_Si": 0.38, "share_of_its_oxygens_on_Hf": 0.75}}, "Si_O_Si_bridges": 44, "oxygens_on_one_Si": 9, "O_O_bonds": 0}, "structure_from_the_learned_potentials": {"cell_angstrom": [10.5, 10.5, 28.0], "elements": "O O O O Si O O Si O Si O Si O O O O O Si Si O O Si Si Si O Si O O O Si O O O Si Si O O O Si O Si O O Si O Si O O Si O O O O O Si O O O O O O Si O Si Si O O O Si O O Si O O Hf O O O O O Hf O Hf Hf O O O Hf Hf O Hf Hf O O Hf Hf O O O O O O O O O Hf O O Hf Hf O O O O O O O Hf O O O Hf Hf Hf O Hf Hf O O O Hf O O O Hf O O O Hf O Hf O Hf O Ce Ce O O O O Cs O Cs", "tags": "111010101100111010101010011111110101000001110000000000011001110011110001112212122212112122222111111122121221212212112121112111222212211221112122111111111", "positions_angstrom": [[1.972, 6.274, 11.372], [4.35, 6.916, 10.255], [9.757, 2.151, 11.966], [5.884, 2.443, 5.469], [0.313, 2.814, 10.922], [0.564, 1.267, 5.384], [7.158, 1.615, 12.214], [8.22, 1.629, 8.269], [8.597, 5.866, 9.214], [3.284, 5.649, 10.562], [4.979, 0.571, 7.235], [3.121, 4.092, 7.652], [3.832, 6.081, 15.684], [0.106, 9.557, 9.357], [9.729, 5.993, 11.634], [8.508, 2.124, 5.23], [8.225, 8.292, 9.769], [9.2, 8.319, 5.846], [1.213, 8.468, 8.9], [8.0, 7.351, 5.24], [5.579, 0.949, 9.798], [5.835, 0.018, 8.488], [5.061, 6.205, 14.432], [1.862, 1.843, 8.746], [3.276, 1.653, 5.6], [4.136, 7.97, 8.973], [8.356, 1.96, 9.809], [3.12, 4.944, 9.09], [10.172, 4.069, 10.154], [0.483, 6.845, 11.058], [7.651, 4.349, 11.222], [0.618, 7.048, 9.451], [7.012, 6.582, 7.517], [8.909, 5.018, 10.552], [3.934, 6.487, 6.139], [2.754, 8.716, 9.391], [9.583, 1.3, 7.466], [5.411, 6.386, 5.445], [4.66, 1.943, 6.419], [0.157, 7.94, 5.197], [6.974, 6.236, 5.916], [8.826, 10.325, 11.248], [3.128, 1.561, 9.733], [8.432, 1.386, 11.325], [1.915, 0.639, 7.655], [9.534, 1.0, 5.862], [1.792, 3.168, 7.784], [2.84, 7.321, 5.28], [8.152, 7.243, 8.478], [7.395, 0.229, 8.081], [2.162, 9.77, 5.394], [4.149, 7.168, 7.581], [7.429, 4.682, 5.598], [3.195, 5.057, 6.364], [1.643, 8.293, 5.777], [4.187, 2.146, 12.004], [5.106, 4.518, 14.386], [9.048, 9.944, 5.595], [7.467, 2.858, 7.511], [6.314, 6.779, 15.424], [3.854, 4.629, 11.665], [4.269, 1.016, 10.802], [4.41, 3.12, 7.508], [1.981, 0.748, 6.009], [3.128, 3.336, 12.405], [0.615, 1.764, 9.739], [5.409, 8.986, 8.894], [1.67, 3.177, 11.694], [7.337, 3.072, 5.903], [9.196, 7.953, 7.449], [1.437, 8.235, 7.374], [9.492, 9.116, 10.48], [9.016, 3.226, 17.042], [0.378, 8.749, 19.18], [2.224, 0.596, 22.375], [0.471, 6.995, 22.799], [8.832, 7.155, 15.691], [2.227, 9.843, 20.791], [4.274, 7.523, 13.704], [5.725, 9.85, 20.787], [9.223, 0.598, 22.373], [5.724, 7.324, 20.988], [7.176, 2.506, 16.884], [5.724, 0.6, 22.372], [4.269, 10.07, 11.528], [6.922, 0.837, 17.928], [5.724, 2.074, 20.982], [9.551, 10.098, 18.689], [7.475, 8.437, 21.271], [7.475, 4.555, 22.744], [5.724, 5.85, 22.376], [0.476, 3.183, 21.273], [3.975, 4.554, 22.748], [0.06, 5.86, 18.451], [3.7, 3.838, 15.776], [7.881, 6.706, 14.051], [3.154, 2.052, 16.453], [4.074, 8.595, 19.173], [7.407, 3.424, 19.142], [8.358, 4.794, 13.935], [0.474, 4.553, 22.744], [9.225, 7.318, 20.978], [5.532, 3.72, 16.992], [7.477, 6.997, 22.798], [7.532, 8.833, 19.146], [7.475, 3.187, 21.27], [2.224, 7.316, 20.985], [7.081, 2.316, 14.974], [3.973, 8.435, 21.275], [7.664, 7.724, 17.219], [7.474, 9.805, 22.746], [0.473, 9.802, 22.742], [0.6, 3.348, 19.154], [2.224, 2.066, 20.983], [3.912, 3.344, 19.205], [0.918, 0.608, 18.233], [3.972, 6.996, 22.803], [5.612, 10.044, 18.696], [9.225, 2.069, 20.983], [9.003, 9.309, 17.068], [3.729, 0.572, 18.692], [1.98, 5.456, 18.746], [3.974, 3.186, 21.273], [4.053, 7.516, 17.149], [2.274, 4.28, 17.198], [5.775, 4.747, 18.717], [2.224, 5.846, 22.376], [5.724, 4.602, 20.789], [3.973, 1.746, 22.799], [3.975, 9.804, 22.748], [9.313, 4.384, 18.625], [7.473, 1.747, 22.796], [9.222, 9.846, 20.788], [7.409, 8.424, 12.985], [2.493, 2.187, 18.278], [9.225, 4.596, 20.787], [0.474, 1.744, 22.802], [3.029, 9.181, 16.694], [2.258, 9.457, 18.503], [10.471, 8.324, 11.577], [9.224, 5.849, 22.37], [2.183, 7.289, 17.983], [0.475, 8.432, 21.27], [2.226, 4.595, 20.792], [6.855, 3.576, 13.178], [5.534, 8.339, 12.227], [7.439, 5.918, 18.205], [4.251, 5.969, 18.513], [5.816, 8.648, 17.207], [6.132, 6.17, 13.014], [1.121, 7.593, 14.965], [2.805, 3.443, 13.972], [0.169, 1.836, 14.948]]}, "structure_after_r2SCAN": {"cell_angstrom": [10.5, 10.5, 28.0], "elements": "O O O O Si O O Si O Si O Si O O O O O Si Si O O Si Si Si O Si O O O Si O O O Si Si O O O Si O Si O O Si O Si O O Si O O O O O Si O O O O O O Si O Si Si O O O Si O O Si O O Hf O O O O O Hf O Hf Hf O O O Hf Hf O Hf Hf O O Hf Hf O O O O O O O O O Hf O O Hf Hf O O O O O O O Hf O O O Hf Hf Hf O Hf Hf O O O Hf O O O Hf O O O Hf O Hf O Hf O Ce Ce O O O O Cs O Cs", "tags": "111010101100111010101010011111110101000001110000000000011001110011110001112212122212112122222111111122121221212212112121112111222212211221112122111111111", "positions_angstrom": [[2.013, 6.3, 11.36], [4.374, 6.935, 10.223], [9.771, 2.187, 11.949], [5.884, 2.443, 5.469], [0.336, 2.83, 10.905], [0.564, 1.267, 5.384], [7.167, 1.65, 12.212], [8.22, 1.629, 8.269], [8.635, 5.878, 9.192], [3.314, 5.68, 10.531], [4.979, 0.571, 7.235], [3.121, 4.092, 7.652], [3.879, 6.349, 15.549], [0.102, 9.555, 9.337], [9.78, 5.986, 11.6], [8.508, 2.124, 5.23], [8.21, 8.298, 9.768], [9.2, 8.319, 5.846], [1.224, 8.482, 8.896], [8.0, 7.351, 5.24], [5.594, 0.962, 9.79], [5.835, 0.018, 8.488], [5.122, 6.421, 14.321], [1.862, 1.843, 8.746], [3.276, 1.653, 5.6], [4.14, 7.983, 8.963], [8.36, 1.983, 9.799], [3.118, 4.959, 9.074], [10.21, 4.068, 10.098], [0.52, 6.858, 11.041], [7.704, 4.352, 11.189], [0.652, 7.051, 9.437], [7.012, 6.582, 7.517], [8.956, 5.02, 10.518], [3.934, 6.487, 6.139], [2.767, 8.743, 9.376], [9.583, 1.3, 7.466], [5.411, 6.386, 5.445], [4.66, 1.943, 6.419], [0.157, 7.94, 5.197], [6.974, 6.236, 5.916], [8.84, 10.361, 11.204], [3.152, 1.601, 9.702], [8.437, 1.421, 11.321], [1.915, 0.639, 7.655], [9.534, 1.0, 5.862], [1.792, 3.168, 7.784], [2.84, 7.321, 5.28], [8.152, 7.243, 8.478], [7.395, 0.229, 8.081], [2.162, 9.77, 5.394], [4.149, 7.168, 7.581], [7.429, 4.682, 5.598], [3.195, 5.057, 6.364], [1.643, 8.293, 5.777], [4.186, 2.183, 11.981], [5.149, 4.735, 14.291], [9.048, 9.944, 5.595], [7.467, 2.858, 7.511], [6.371, 6.996, 15.324], [3.918, 4.66, 11.608], [4.274, 1.057, 10.78], [4.41, 3.12, 7.508], [1.981, 0.748, 6.009], [3.158, 3.403, 12.36], [0.638, 1.739, 9.76], [5.421, 8.988, 8.888], [1.69, 3.227, 11.67], [7.337, 3.072, 5.903], [9.196, 7.953, 7.449], [1.437, 8.235, 7.374], [9.488, 9.128, 10.467], [9.062, 3.593, 16.904], [0.438, 9.077, 19.031], [2.276, 0.94, 22.222], [0.524, 7.339, 22.647], [8.906, 7.343, 15.602], [2.28, 10.187, 20.638], [4.365, 7.748, 13.578], [5.777, 10.194, 20.635], [9.275, 0.941, 22.22], [5.777, 7.667, 20.836], [7.253, 2.803, 16.84], [5.776, 0.944, 22.219], [4.253, 10.111, 11.482], [7.063, 1.128, 17.877], [5.776, 2.417, 20.829], [9.594, 10.4, 18.532], [7.527, 8.781, 21.118], [7.527, 4.898, 22.592], [5.776, 6.193, 22.223], [0.528, 3.526, 21.12], [4.028, 4.898, 22.595], [0.133, 6.212, 18.34], [3.755, 4.111, 15.706], [7.962, 6.818, 13.993], [3.184, 2.346, 16.376], [4.137, 8.917, 19.007], [7.455, 3.745, 18.986], [8.385, 4.892, 13.891], [0.526, 4.896, 22.592], [9.277, 7.662, 20.826], [5.595, 4.006, 16.869], [7.53, 7.341, 22.645], [7.591, 9.13, 18.991], [7.527, 3.531, 21.118], [2.276, 7.659, 20.832], [7.126, 2.475, 14.943], [4.025, 8.779, 21.122], [7.718, 8.023, 17.088], [7.527, 10.149, 22.593], [0.525, 10.146, 22.589], [0.634, 3.671, 19.008], [2.276, 2.41, 20.831], [3.965, 3.694, 19.057], [0.954, 0.928, 18.08], [4.024, 7.339, 22.65], [5.667, 10.357, 18.554], [9.278, 2.412, 20.831], [9.072, 9.58, 16.91], [3.786, 0.899, 18.57], [2.05, 5.809, 18.598], [4.026, 3.53, 21.12], [4.118, 7.849, 16.968], [2.306, 4.6, 17.074], [5.814, 5.069, 18.579], [2.276, 6.19, 22.224], [5.776, 4.945, 20.637], [4.026, 2.09, 22.646], [4.028, 10.148, 22.596], [9.365, 4.756, 18.486], [7.525, 2.091, 22.644], [9.274, 10.19, 20.635], [7.588, 8.513, 12.873], [2.512, 2.506, 18.19], [9.277, 4.939, 20.634], [0.526, 2.088, 22.65], [3.103, 9.523, 16.529], [2.317, 9.782, 18.343], [10.482, 8.333, 11.551], [9.276, 6.192, 22.218], [2.248, 7.63, 17.805], [0.527, 8.776, 21.118], [2.279, 4.938, 20.639], [6.864, 3.667, 13.153], [5.687, 8.5, 12.137], [7.511, 6.226, 18.095], [4.322, 6.312, 18.333], [5.886, 8.973, 17.041], [6.202, 6.354, 12.915], [1.153, 8.129, 14.796], [2.869, 3.595, 13.914], [0.218, 2.329, 14.885]]}, "run_times": ["melt and quench of 2 cells with the learned potential PET-MAD, 64 runs (153 atoms): 3,071 to 5,132 s each on 4 vCPUs (AMD EPYC, Intel Xeon).", "r²SCAN relaxation, 125 runs (153 atoms): 310 to 4,930 s each on 16 vCPUs (AMD EPYC, Intel Xeon).", "HSE06 single point, 4 runs (153 atoms): 398 to 984 s each on 16 vCPUs (AMD EPYC, Intel Xeon).", "r²SCAN relaxation, with no result as it passed its time limit: 21,604 s on 16 vCPUs (AMD EPYC)."]}